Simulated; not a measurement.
{"formula": "SrSnSiO5", "space_group": "C2/c", "property": "Seebeck coefficient against doping and temperature", "of": {"carriers": "holes"}, "method": {"name": "Boltzmann equation at a constant relaxation time, on HSE06's bands with spin–orbit coupling, as our own script fitted them to its levels and r²SCAN's", "program": "The DFT code and BoltzTraP2 26.3.1", "known_error": "In our only tests with gaps over 1 eV in r²SCAN, on three oxides and TiCoSb, whose gaps reach 2.2 eV, it fell short of all 14 measured coefficients, typically by a third."}, "notes": ["BoltzTraP2 interpolated the bands from 259 k-points that symmetry leaves distinct, and misses further points near the edges by about 1 meV.", "Each mass is that of one parabolic band with as many holes and the same conductivity or Seebeck coefficient.", "While one sign of carrier conducts, the coefficient depends on how the relaxation time changes with energy, and not on its length. The second set of values has scattering in proportion to the density of states, which in doped crystals missed measurements by more, nearly always falling short, and sometimes had the wrong sign.", "The highest power factor is sought among the dopings of 10¹⁷ to 10²¹ per cm³ that give the coefficient the carriers' own sign, and leave the Fermi level within 0.5 eV of the gap.", "Doping only moves the Fermi level in the static crystal's bands, which is crude at 10²¹ per cm³. Phonon drag and polarons are left out, and whether the crystal can be so doped or so heated isn't calculated.", "The remaining notes are on the crystal's structure and ground state.", "The gap in r²SCAN is typically 20 to 30% too narrow, by our tests."], "caution": "Some of these results are doubtful; see the notes after them.", "structure": {"cell": {"a": 6.823, "b": 9.149, "c": 7.228, "beta": 113.55}, "sites": [["Sr", "4e", 0, 0.3383, 0.25], ["Sn", "4a", 0, 0, 0], ["Si", "4e", 0, 0.686, 0.25], ["O", "4e", 0, 0.079, 0.25], ["O", "8f", 0.1, 0.2109, 0.6223], ["O", "8f", 0.1796, 0.4239, 0.9085]], "relaxed_in": "r²SCAN", "starting_structure": "a calculated one from the Alexandria database"}, "values": {"net_doping_per_cm3": [1e+18, 1e+19, 1e+20, 1e+21], "seebeck_coefficient_microvolt_per_K": {"300 K": [689, 491, 293, 100], "600 K": [743, 544, 346, 147], "900 K": [774, 575, 377, 178]}, "seebeck_coefficient_with_scattering_by_density_of_states_microvolt_per_K": {"300 K": [678, 480, 282, 89], "600 K": [727, 528, 330, 128], "900 K": [752, 554, 355, 153]}, "seebeck_coefficient_by_axis_microvolt_per_K": {"best conducting": {"300 K": [690, 492, 293, 100], "600 K": [742, 544, 345, 145], "900 K": [770, 571, 372, 172]}, "second": {"300 K": [688, 489, 291, 100], "600 K": [744, 546, 347, 150], "900 K": [782, 584, 386, 190]}, "third": {"300 K": [688, 490, 291, 102], "600 K": [756, 558, 360, 168], "900 K": [804, 606, 408, 215]}}, "conductivity_over_relaxation_time_1e18_per_ohm_m_s": {"300 K": [0.012, 0.12, 1.2, 12], "600 K": [0.011, 0.11, 1.1, 10], "900 K": [0.0089, 0.089, 0.88, 8.1]}, "conductivity_over_relaxation_time_by_axis_1e18_per_ohm_m_s": {"best conducting": {"300 K": [0.028, 0.28, 2.8, 26], "600 K": [0.024, 0.24, 2.4, 22], "900 K": [0.02, 0.2, 2.0, 18]}, "second": {"300 K": [0.0083, 0.083, 0.83, 7.7], "600 K": [0.0073, 0.073, 0.72, 6.7], "900 K": [0.0061, 0.061, 0.6, 5.6]}, "third": {"300 K": [0.0011, 0.011, 0.11, 0.98], "600 K": [0.00097, 0.0097, 0.096, 0.92], "900 K": [0.00088, 0.0088, 0.087, 0.84]}}, "fermi_level_below_the_valence_band_top_eV": {"300 K": [-0.16, -0.1, -0.03, 0.06], "600 K": [-0.35, -0.23, -0.11, 0.03], "900 K": [-0.57, -0.39, -0.21, -0.01]}, "conductivity_mass_in_electron_masses": {"300 K": [2.3, 2.3, 2.3, 2.4], "600 K": [2.6, 2.6, 2.6, 2.8], "900 K": [3.2, 3.2, 3.2, 3.5]}, "seebeck_mass_in_electron_masses": {"300 K": [4.6, 4.6, 4.5, 3.6], "600 K": [3.5, 3.4, 3.4, 3.0], "900 K": [2.9, 2.9, 2.9, 2.6]}, "highest_power_factor_over_relaxation_time_1e10_W_per_m_K2_s": {"300 K": 15, "600 K": 23, "900 K": 26}, "doping_at_that_power_factor_per_cm3": {"300 K": 4e+20, "600 K": 7e+20, "900 K": 9e+20}, "seebeck_coefficient_at_that_power_factor_microvolt_per_K": {"300 K": 172, "600 K": 183, "900 K": 191}, "gap_of_these_bands_eV": 5.07}, "ground_state": {"method": "r²SCAN", "program": "dft", "energy_above_hull_meV_per_atom": 7, "magnetic_order": "none"}, "notes_on_the_results": {"notes": ["The bands are r²SCAN's, corrected by a fit to HSE06's own levels at 40 k-points. Near the edges the fit misses a point that is left out of it by about 3 meV, on average.", "The bands have a gap of 5.07 eV, against a gap of 4.00 eV in r²SCAN with spin–orbit coupling.", "Within 0.3 eV of their top, the valence bands have maxima at the zone-boundary point k = (0.5, 0.5, 0) (one valley) and at a point near k = (0.47, 0, −0.58) (2 valleys, 0.27 eV lower). Here k is in the reciprocal axes of the conventional cell. Valleys with a barrier of under 15 meV between them count as one.", "The values without an axis are for grains of all orientations side by side. In so low a symmetry the axes are the conductivity's principal ones, which are found anew at each doping and temperature. It can conduct under 5% as well along the third as it does at best, so the coefficient there is of little use."]}, "run_times": {"this_property": ["r²SCAN+SOC single point with band energies, 5 runs (16 atoms, 48 k-points): from 14 s (bands at 60 k-points) to 54 s (bands at 100 k-points) on 16 vCPUs, summing to 2.5 min.", "Gaussian-process model of a hybrid's correction to the bands, 3 runs: 2 s each on 4 vCPUs (AMD EPYC), summing to 6 s.", "HSE06+SOC single point with band energies, 2 runs (16 atoms, 3×3×3 k-mesh, light settings): 54 s (bands at 18 k-points) and 1.8 min (bands at 12 k-points) on 16 vCPUs.", "BoltzTraP2, band interpolation and Boltzmann transport (16 atoms, 12 bands, 259 irreducible k-points): 6 s on 4 vCPUs (AMD EPYC).", "BoltzTraP2, band interpolation and search for valleys (16 atoms, 12 bands, 259 irreducible k-points): 3 s on 4 vCPUs (AMD EPYC).", "Together these used 85 vCPU-minutes."]}}